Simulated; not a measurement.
{"formula": "MnNi3Cu4", "space_group": "C2/m", "property": "Bader charges", "method": {"name": "r²SCAN, with Bader's analysis of the density", "program": "our DFT code", "known_error": "In our tests on over 100 crystals, our DFT code's and VASP's mean charges of an element differed by 0.01 e in the median, and by about 0.3 e at most, in perchlorates, where our DFT code's match a calculation with all the electrons."}, "notes": ["Sites are numbered by element in the order of the structure's list, and are given only where an element's atoms differ by 0.05 e or more.", "A Bader charge is not an oxidation state: in a salt it's usually smaller, and in an alloy it also counts how the atoms share the space.", "Our own script averages the atoms' charges, and gives any maximum of the density on a bond between two like atoms of a non-metal or metalloid to those atoms.", "Electrons between the atoms, as in an electride, count as an atom's unless the density has a maximum there.", "The remaining notes are on the crystal's structure and ground state.", "r²SCAN can give a metal moments that are too large, or that the real one lacks, and can choose the wrong order."], "values": {"mean_charges_e": {"Mn": 0.6, "Ni": -0.21, "Cu": 0.01}, "charges_of_unlike_sites_e": {"Ni1": -0.27, "Ni2": -0.18}, "mean_basin_volumes_Å3": {"Mn": 10.5, "Ni": 11.7, "Cu": 11.2}}, "structure": {"cell": {"a": 16.914, "b": 2.549, "c": 4.316, "beta": 103.98}, "sites": [["Mn", "2a", 0, 0, 0], ["Ni", "2d", 0, 0.5, 0.5], ["Ni", "4i", 0.3747, 0, 0.0303], ["Cu", "4i", 0.1253, 0, 0.4755], ["Cu", "4i", 0.2491, 0, 0.2482]], "relaxed_in": "r²SCAN", "starting_structure": "a calculated one from the Alexandria database"}, "ground_state": {"method": "r²SCAN", "program": "our DFT code", "energy_above_hull_meV_per_atom": 88, "magnetic_order": "antiferromagnetic"}, "run_times": {"this_property": ["Our DFT code, r²SCAN single point with Bader charges (16 atoms, 540 k-points, spin-polarised): 2.3 min on 16 vCPUs (AMD EPYC)."]}}